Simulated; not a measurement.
{"formula": "V2Fe", "space_group": "P-3m1", "property": "relaxed structure and formation energy", "method": {"name": "r²SCAN", "program": "dft", "known_error": "On magnetic metals in our tests, it missed measured formation enthalpies by 0.08 eV per atom and volumes by 2% on average. Its competing phases and elements may have used any of our builds. Put on one zero, their energies agreed within 0.13 meV per atom in nine of ten, but about one magnetic run in fifty ended in another state."}, "notes": ["A learned potential took the relaxation's first steps, and DFT finished it. No distortion of lower symmetry was looked for, except any that an order of spins or orbitals brings, so the crystal may be unstable against one.", "The hull is built from a list of measured and predicted phases of these elements, in the same method. Most of those were relaxed by a learned potential and then loosely by DFT, which in a few left the potential's cell as it was.", "In our tests the cohesive energies of 22 transition metals missed by 0.4 eV per atom on average, and a compound carries its elements' errors in proportion.", "The states at the Fermi level are averaged over about 0.1 eV.", "A label such as V1 counts that element's sites, in the structure's order.", "The formation energy is relative to bcc V and ferromagnetic bcc Fe.", "Our list of phases has no other structure of this formula, so none was compared.", "r²SCAN puts the magnetic metals Cr, Fe and Co too low in energy beside many of their compounds, so one that has been made can seem unstable, most of all where that element is among its competing phases. In our tests, the formation energies of CoSb, Co₂P, Zr₂Co, HfCo₂, FeGe, FeSi and Cr₃Si lay about 0.1 to 0.2 eV per atom above measured ones, but those of Pt's alloys with Cr or Fe (CrPt₃, FePt, FePt₃ and Fe₃Pt) lay about as far below.", "r²SCAN can give a metal moments that are too large, or that the real one lacks, and can choose the wrong order."], "structure": {"cell": {"a": 4.167, "c": 5.085}, "sites": [["V", "1a", 0, 0, 0], ["V", "1b", 0, 0, 0.5], ["V", "2d", "1/3", "2/3", 0.1672], ["Fe", "2d", "1/3", "2/3", 0.6689]], "relaxed_in": "r²SCAN", "before_relaxation": {"source": "a calculated one from the Open Quantum Materials Database", "space_group": "P-3m1", "cell": {"a": 4.072, "c": 4.982}, "sites": [["V", "1a", 0, 0, 0], ["V", "1b", 0, 0, 0.5], ["V", "2d", "1/3", "2/3", 0.1654], ["Fe", "2d", "1/3", "2/3", 0.6614]]}}, "values": {"formation_energy_eV_per_atom": -0.069, "energy_above_hull_meV_per_atom": 24, "cohesive_energy_eV_per_atom": 4.74, "band_gap_eV": 0.0, "states_at_fermi_level_per_eV_per_atom": 0.68, "unenhanced_sommerfeld_coefficient_mJ_per_K2_per_mol_of_atoms": 1.61, "density_g_per_cm3": 6.85, "volume_Å3_per_atom": 12.75, "magnetic_order": "ferrimagnetic", "kind_of_order_is_decided_in_this_method": true, "net_moment_μB_per_formula_unit": 0.59, "dimensions_of_bonding": 3, "is_polar": false, "nearest_neighbours_Å": {"V–Fe": 2.53, "V–V": 2.54}, "neighbours": {"V1": "8 V (2 at 2.54 and 6 at 2.55 Å) and 6 Fe at 2.94 Å", "V2": "8 V (2 at 2.54 and 6 at 2.94 Å) and 6 Fe at 2.55 Å", "V3": "5 Fe (1 at 2.53 and 4 at 2.55 Å) and 9 V (3 at 2.55, 3 at 2.94 and 3 at 2.95 Å)", "Fe": "11 V (1 at 2.53, 7 at 2.55 and 3 at 2.94 Å) and 3 Fe at 2.96 Å"}, "lowest_mixture_of_other_formulas": [{"formula": "V3Fe", "space_group": "P4/mmm", "share_of_atoms": 0.8, "formation_energy_eV_per_atom": -0.085, "structure_is_by_analogy": true}, {"formula": "VFe2", "space_group": "I4/mmm", "share_of_atoms": 0.2, "formation_energy_eV_per_atom": -0.127, "structure_is_by_analogy": true}], "energy_above_that_mixture_meV_per_atom": 24}, "notes_on_the_results": {"notes": ["The relaxed crystal is itself among the listed phases, one from OQMD."]}, "run_times": {"relaxation_and_ground_state": ["The learned potential PET-OMat, first guess at the structure, which DFT may not use (6 atoms): 11 s on 4 vCPUs (Intel Xeon).", "r²SCAN single point, 6 runs (6 atoms, spin-polarised): from 19 s (144 k-points) to 6.3 min (525 k-points, light settings) on 4 vCPUs (Intel Xeon), summing to 16 min.", "r²SCAN relaxation, 2 runs (6 atoms): 6 s (1,152 k-points, 6 steps) and 7 s (486 k-points, spin-polarised, 7 steps) on 16 vCPUs (AMD EPYC).", "r²SCAN relaxation (6 atoms, 486 k-points, 7 steps): 10 s on 4 vCPUs (Intel Xeon).", "r²SCAN single point, 24 runs (6 atoms): from 6 s (525 k-points, light settings) to 57 s (448 k-points, spin-polarised, light settings) on 4 vCPUs (Intel Xeon), summing to 7.2 min.", "r²SCAN single point, 8 runs (12 atoms, 288 k-points, spin-polarised, light settings): 6 to 13 s each on 16 vCPUs, summing to 69 s.", "r²SCAN single point with band energies (6 atoms, 1,152 k-points, bands at 330 k-points, spin-polarised): 10 s on 16 vCPUs (AMD EPYC).", "Together these used 2.0 vCPU-hours."]}}